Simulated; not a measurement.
{"formula": "Sn(OH)Br", "space_group": "C2/m", "property": "orbital make-up of the electronic states", "method": {"name": "r²SCAN+rVV10, with Löwdin's projections of the states", "program": "our DFT code", "known_error": "In our tests on 61 crystals, our DFT code and VASP agreed within 0.05 eV on a centre and 1 point on a share nine times in ten, but another choice of orbitals often changes a share by 10 to 60% of itself, and typically moves a centre by 0.1 eV, or by 0.3 for an early metal's d and 0.7 for a metal's p."}, "notes": ["Our DFT code projects the states on free atoms' orbitals, made orthogonal by Löwdin's method, and our own script averages over energy, so counts and shares are approximate.", "A shell's centre is the mean energy of the middle 80% of its filled states, over all its element's atoms, and its marks are the means around their 10% and 90% points. Its count includes its share of the bonds, so a formally empty shell has one too.", "What a shell has below the lowest energy that is counted, as in the 2s bands of N, O and F, is left out, so its count can be short.", "Energies are from the valence-band top, and states are counted down to −12 eV, or −17 for Sn 5s. A shell may have gaps between its marks, so its centre is a mean and needn't be a level. Weight in a distant band can pull a mark far out, and the centre too.", "The shares of the highest filled and the lowest empty state are means over any states that are degenerate with them. Those within 0.3 eV can differ, since a flatter band nearby can outweigh that state.", "The rest of the states lies in shells that aren't named, such as most elements' outer s, or in no orbital, as between the atoms.", "These states are calculated without spin–orbit coupling, which would split Br 4p and Sn 5p.", "The remaining notes are on the crystal's structure and ground state.", "The gap in r²SCAN+rVV10 is typically 20 to 30% too narrow, by our tests."], "structure": {"cell": {"a": 11.318, "b": 3.935, "c": 7.687, "beta": 120.89}, "sites": [["Sn", "4i", 0.1555, 0, 0.259], ["O", "4i", 0.2089, 0, 0.5778], ["H", "4i", 0.1323, 0, 0.6012], ["Br", "4i", 0.4395, 0, 0.216]], "relaxed_in": "r²SCAN+rVV10", "starting_structure": "a calculated one, made by putting other elements into a structure from the Materials Project or the Crystallography Open Database and relaxing it with the learned potential PET-OMat"}, "values": {"filled_shells": {"Sn 5s": {"electrons_per_atom": 1.8, "centre_eV": -4.48, "lower_mark_eV": -8.2, "upper_mark_eV": -0.6}, "Sn 5p": {"electrons_per_atom": 1.1, "centre_eV": -3.47, "lower_mark_eV": -6.3, "upper_mark_eV": -0.9}, "O 2p": {"electrons_per_atom": 5.0, "centre_eV": -5.11, "lower_mark_eV": -8.3, "upper_mark_eV": -2.1}, "H 1s": {"electrons_per_atom": 0.3, "centre_eV": -7.25, "lower_mark_eV": -8.6, "upper_mark_eV": -4.5}, "Br 4p": {"electrons_per_atom": 5.4, "centre_eV": -2.14, "lower_mark_eV": -4.0, "upper_mark_eV": -0.9}}, "shares_within_0.3_eV_of_the_valence_band_top_percent": {"Br 4p": 43, "Sn 5s": 32, "O 2p": 13, "Sn 5p": 10, "the rest": 2}, "shares_within_0.3_eV_of_the_conduction_band_bottom_percent": {"Sn 5p": 77, "Br 4p": 3, "H 1s": 2, "Sn 5s": 2, "O 2p": 2, "the rest": 15}, "shares_of_the_highest_filled_state_percent": {"Br 4p": 41, "Sn 5s": 35, "O 2p": 14, "Sn 5p": 9, "the rest": 1}, "shares_of_the_lowest_empty_state_percent": {"Sn 5p": 79, "H 1s": 2, "Sn 5s": 1, "Br 4p": 1, "O 2p": 1, "the rest": 16}}, "ground_state": {"method": "r²SCAN+rVV10", "program": "our DFT code", "energy_above_hull_meV_per_atom": 6, "magnetic_order": "none"}, "run_times": {"this_property": ["Our DFT code, r²SCAN+rVV10 single point with density of states (8 atoms, 7×7×7 k-mesh, 16×16×16 k-mesh for the density of states): 21 s on 16 vCPUs (AMD EPYC)."]}}